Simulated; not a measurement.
{"formula": "RuRh2Pt", "space_group": "R-3m", "property": "Mössbauer parameters", "of": {"nucleus": "99Ru"}, "method": {"name": "r²SCAN", "program": "dft", "known_error": "In our tests its isomer shifts missed 11 measured ones by 0.06 mm/s on average, of a range of 1.9."}, "notes": ["The parameters are for atoms at rest. Velocities are for the γ ray of 89.4 keV. The coupling is eQVzz, for the excited level's tabulated quadrupole moment Q of +231 mb (Stone, IAEA, INDC(NDS)-0833, 2021).", "The isomer shift is against Ru metal, from the density at the nucleus by a straight line that is fitted to the measured shifts of 11 sites. Four of those are complex ions, which we calculated in salts of our own choice. We haven't compared this nucleus's calculated couplings with measured ones.", "Spin–orbit coupling is left out, which can move the gradients at and beside Pt. In our tests it moved some heavy elements' by next to nothing, and Bi's in Bi₂Se₃ by over half."], "structure": {"cell": {"a": 2.701, "c": 26.716}, "sites": [["Ru", "3a", 0, 0, 0], ["Rh", "6c", 0, 0, 0.2537], ["Pt", "3b", 0, 0, 0.5]], "relaxed_in": "r²SCAN", "starting_structure": "a calculated one from the Alexandria database"}, "values": {"sites": {"Ru": {"isomer_shift_mm_per_s": 0.0, "quadrupole_coupling_mm_per_s": 0.12, "Vzz_1e21_V_per_m2": 1.53, "asymmetry": 0, "Vzz_axis": "along c"}}}, "ground_state": {"method": "r²SCAN", "program": "dft", "energy_above_hull_meV_per_atom": 16, "magnetic_order": "none"}, "notes_on_the_results": {"notes": ["By Löwdin's projections, Ru's d orbitals hold 7.13 electrons, and dxy + dx²−y² − (dxz + dyz)/2 − dz² is +0.08, with z along the axis of Vzz. These counts move charge from anions to cations, so they compare only between sites with like neighbours, and to about 0.03 electron. A positive imbalance makes Vzz more positive, but uneven p orbitals, which aren't counted, often outweigh it.", "The remaining notes are on the crystal's structure and ground state.", "The crystal lies 16 meV per atom above another structure of this formula, one from our own calculations in space group P4/mmm."]}, "run_times": {"this_property": ["r²SCAN single point with electric field gradients, 2 runs (4 atoms): 9 s (8,192 k-points) and 19 s (21,296 k-points) on 16 vCPUs (Intel Xeon).", "r²SCAN single point (4 atoms, 3,456 k-points): 31 s on 4 vCPUs (Intel Xeon).", "Together these used 9.5 vCPU-minutes."]}}